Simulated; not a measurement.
{"material": "amorphous C₆₄Si₂₂H₁₄ at 2.324 g/cm³", "nominal_atomic_percent": {"C": 64.0, "H": 14.0, "Si": 22.0}, "how_its_cells_were_made": "Learned potentials (NEPs) cooled 6 melts of about 114 atoms (starting temperature 3900 to 4000 K) at 8.8 to 34 K/ps, at the stated density. Of several coolings of each, the amorphous one of lowest energy was annealed by the learned potential PET-MAD. The amorphous ones were 3 from NEP89. VASP, in r²SCAN+rVV10 without spin, then relaxed each glass's atoms at 0 K. Springs hindered gas molecules from forming while it was hot. The density is an input. So fast a quench leaves far more dangling bonds than a real film has, and the composition may really crystallise or unmix.", "cell": "Number 2 of 3. One cell's values scatter about the glass's.", "atoms_in_the_cell": {"C": 73, "H": 16, "Si": 25}, "structure": {"method": "A learned potential's quench, last relaxed in r²SCAN+rVV10 by our DFT code.", "cubic_cell_side_angstrom": 10.446, "positions_angstrom": {"C": [[10.26, 1.24, 9.83], [6.37, 5.39, 8.01], [1.1, 5.28, 3.07], [8.5, 10.27, 2.67], [6.53, 10.31, 4.32], [2.99, 7.08, 3.16], [5.87, 3.56, 2.5], [5.06, 8.94, 2.24], [3.33, 4.51, 9.2], [7.34, 7.74, 0.57], [5.4, 9.56, 4.56], [6.88, 5.44, 1.14], [0.07, 8.42, 9.88], [6.24, 9.67, 2.01], [1.5, 5.8, 0.69], [9.85, 4.62, 1.37], [4.69, 8.81, 3.6], [1.09, 10.05, 1.58], [4.43, 8.08, 1.33], [2.69, 6.57, 0.71], [3.11, 5.89, 8.74], [4.76, 2.68, 2.55], [8.87, 3.65, 7.2], [3.21, 6.92, 9.86], [10.18, 3.22, 3.3], [2.67, 3.38, 8.61], [5.45, 3.15, 4.74], [1.87, 6.11, 7.96], [0.45, 4.3, 3.87], [9.76, 3.22, 1.99], [6.7, 10.26, 9.47], [3.36, 1.68, 4.36], [4.03, 4.12, 10.33], [3.78, 7.85, 4.08], [2.64, 1.1, 3.3], [2.67, 1.37, 5.68], [2.96, 2.22, 9.51], [7.27, 4.82, 4.15], [9.75, 2.59, 7.14], [7.04, 8.17, 6.42], [2.97, 1.24, 1.93], [4.18, 6.16, 5.9], [7.23, 0.58, 5.44], [1.11, 5.02, 7.61], [6.25, 3.88, 3.85], [7.09, 10.13, 3.04], [5.65, 3.02, 6.2], [6.59, 4.07, 1.4], [4.47, 2.44, 3.97], [3.35, 7.25, 1.77], [1.39, 2.01, 5.99], [7.16, 6.75, 1.59], [9.61, 9.98, 3.42], [3.8, 7.63, 5.56], [9.04, 6.82, 7.48], [1.5, 7.54, 7.8], [3.8, 2.76, 0.17], [1.38, 0.59, 3.75], [8.7, 0.12, 1.25], [9.49, 9.18, 4.67], [9.39, 7.66, 4.39], [2.03, 6.17, 3.66], [0.73, 5.28, 1.68], [0.79, 2.71, 6.97], [6.78, 7.33, 9.76], [0.51, 10.37, 2.94], [3.94, 2.19, 1.51], [9.7, 9.83, 7.31], [7.6, 5.22, 5.39], [1.19, 0.82, 5.19], [2.09, 0.59, 0.99], [1.59, 3.66, 7.75], [4.9, 10.3, 7.21]], "H": [[8.96, 7.49, 3.4], [1.56, 9.05, 1.67], [7.92, 1.34, 5.06], [4.49, 4.81, 0.58], [1.98, 6.14, 4.74], [1.21, 3.32, 0.58], [9.14, 5.24, 1.94], [10.37, 7.17, 4.38], [3.39, 5.42, 5.74], [7.73, 5.29, 3.29], [10.03, 2.35, 3.93], [7.29, 7.03, 2.63], [0.68, 4.28, 4.93], [5.01, 5.87, 5.24], [4.75, 3.32, 6.77], [1.13, 5.61, 10.14]], "Si": [[8.26, 9.6, 6.08], [9.08, 1.89, 0.79], [2.91, 0.2, 9.6], [3.1, 0.13, 7.07], [6.08, 1.26, 6.76], [9.1, 4.61, 10.04], [7.2, 1.36, 8.74], [5.27, 8.8, 6.18], [9.42, 1.04, 8.16], [10.14, 8.17, 8.13], [5.04, 9.89, 9.04], [2.28, 8.46, 6.39], [6.95, 5.49, 9.75], [0.42, 9.69, 5.81], [10.21, 9.95, 0.31], [8.32, 6.87, 5.72], [7.27, 7.21, 7.98], [9.74, 5.18, 7.81], [7.31, 3.06, 10.34], [4.85, 7.8, 9.94], [1.34, 2.0, 10.42], [1.87, 8.37, 9.44], [7.06, 4.16, 6.81], [4.73, 6.17, 7.67], [7.31, 9.63, 0.53]]}}, "density": {"method": "It's an input.", "g_per_cm3": 2.32}, "pressure": {"method": "The static pressure at that density, in r²SCAN+rVV10 by our DFT code.", "known_error": "It was within 1.5 GPa of VASP's in 19 films. It depends on the quench, and isn't a prediction of a deposited film's stress.", "gpa": 3.8}, "thermal_conductivity": {"method": "Calculated by the harmonic theory of Allen and Feldman, in r²SCAN+rVV10 without spin, by our plane-wave PAW DFT code. That relaxed the cell's atoms again at its volume, to 0.003 eV/Å, and found its force constants by perturbation theory, at 500 eV and the k-point (¼, ¼, ¼). They were interpolated to 4×4×4 wavevectors. The long-ranged forces of the Born charges are left out in this cell, where the filled and empty levels at that k-point, which may be a defect's, lie within 0.5 eV, and the levels there are smeared by 0.05 eV. A mode's diffusivity sums its couplings to the others by the heat flux, and we gave that sum's delta function a Gaussian's standard deviation of 2.1 meV, which is four spacings of the lower half of the modes. The modes have Bose–Einstein statistics, and the structure is frozen at every temperature. Anharmonicity, the long free paths of sound waves, any electrons' heat and a film's interfaces are left out.", "known_error": "It failed its check, and can read far too low. For 17 films of silicon nitride, silicon and carbon at room temperature, it gave a median 0.7 of the measured value, and 0.4 to 1.0 for eight in ten. It told them apart no better than one constant does. Hydrogenated silicon came out at a third of the measured value, and a bulk diamond-like carbon at under a tenth. Three carbon films read 0.8 to 1.5 at room temperature, and 0.4 to 0.9 at 100 K.", "cautions": ["Some of these results are doubtful; see the notes after them."], "at_300_k_w_per_m_k": 1.09, "along_x_y_and_z_at_300_k_w_per_m_k": [1.08, 1.01, 1.17], "by_temperature_w_per_m_k": {"100 K": 0.443, "150 K": 0.681, "200 K": 0.859, "250 K": 0.989, "300 K": 1.09, "400 K": 1.21, "500 K": 1.29, "600 K": 1.34}, "notes_on_the_results": {"cautions": ["In this cell, halving or doubling the Gaussian changes the value at 100 K by 15%."]}}, "notes_on_the_results": {"remarks": ["3 of the 6 melts ended with crystallites or stacked layers, and are left out."]}, "run_times": ["r²SCAN+rVV10 relaxation, perturbation theory and Allen–Feldman sums in our DFT code (114 atoms): 508 s on 16 vCPUs (AMD EPYC)."]}